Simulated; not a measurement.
{"formula": "Cu2BeSnS4", "space_group": "I-42m", "property": "point defect", "of": {"defect": "Be on Cu's site"}, "method": {"name": "r²SCAN supercell at one k-point, searched from several starting structures in PBEsol, corrected for its size, and set against HSE06's band edges", "program": "VASP 6.6.1, with our DFT code for the band edges and the permittivity, and pydefect 0.10.1 for the correction"}, "notes": ["Only the nearest neighbours are listed, so longer bonds may be left out.", "The remaining notes are on the crystal's structure and ground state.", "r²SCAN puts Cu's and Ag's filled d levels too high, so such a compound's gap is typically 0.6 to 1.1 eV too narrow, and can close."], "caution": "Some of these results are doubtful; see the notes after them.", "values": {"host_band_gap_eV": 1.16, "stable_charges": [1, 0], "transition_levels": [{"charges": "+1/0", "above_valence_band_eV": 1.13, "below_conduction_band_eV": 0.03, "kind": "shallow donor"}], "formation_energy_with_fermi_level_at_valence_band_top_eV": {"+1": 0.01, "0": 1.14}, "formation_energy_with_fermi_level_in_mid_gap_eV": 0.58, "growth_for_these_energies": {"favours_the_defect": "most", "chemical_potentials_from_elements_at_0_K_eV": {"Be": -1.61, "Cu": 0.0}, "in_equilibrium_with": ["the phases into which the crystal would decompose, in its place", "solid BeS from the Materials Project", "solid SnS from the Materials Project", "solid Cu₃SnS₄ from Alexandria"]}}, "structure": {"cell": {"a": 5.23, "c": 10.712}, "sites": [["Cu", "4d", 0, 0.5, 0.25], ["Be", "2a", 0, 0, 0], ["Sn", "2b", 0, 0, 0.5], ["S", "8i", 0.2243, 0.2243, 0.1255]], "relaxed_in": "r²SCAN", "starting_structure": "a calculated one, made by putting other elements into a structure from the Materials Project or the Crystallography Open Database and relaxing it with the learned potential PET-OMat"}, "ground_state": {"method": "r²SCAN", "program": "our DFT code", "energy_above_hull_meV_per_atom": 26, "magnetic_order": "none"}, "notes_on_the_results": {"notes": ["Charges from +1 to −1 were calculated, in a supercell of 48 atoms whose images lie 9.9 Å apart. There, at one mean-value k-point, away from Γ, VASP relaxed ten defect structures with PBEsol, and then, with r²SCAN, the best at each charge that the defect held. A relaxation stops, often at its first step in the second functional, once it is predicted to gain under 4 meV more in the first or 8 meV in the second, and that gain is counted. One that runs out of steps may have up to 50 meV left. The size correction (after Kumagai and Oba) uses a static permittivity of 9.6 to 10.8 by axis, from our DFT code's perturbation theory with r²SCAN. That functional gives this crystal a direct gap of only 0.34 eV, so the permittivity is a rough one, from a coarse k-mesh that avoids the points of high symmetry.", "Aligned by the mean electrostatic potential, HSE06's valence-band top lies 0.69 eV below r²SCAN's, and its conduction-band bottom 0.10 eV above r²SCAN's, whose gap is 0.36 eV with the supercell's settings. These values leave out spin–orbit coupling, which hardly changes the ground state's gap. Unless it is said below, a deep level stays put while those edges move, so its depth changes by that edge's shift.", "The level (+1/0) is shallow: no deeper state of its electron was found by a search that began in PBEsol, and a hydrogen-like model with a calculated band mass of 0.21 free-electron masses binds it by roughly 0.026 eV.", "At a charge of +1, it has 4 S at 2.16 Å, where Cu had 4 S at 2.29 Å.", "These energies put the crystal 26 meV per atom above its competing phases of other formulas, which is within the functional's error, so it is taken as level with them, which narrows the chemical potentials' range or fixes them.", "With the Fermi level at the valence-band top, the formation energy is 2.58 eV at a charge of −1. By these runs that charge is never stable, and in a larger cell the defect may not keep it."], "on_the_method": {"known_error": "This sort of defect wasn't checked systematically, but donors' levels deeper than 0.1 eV were 0.4 eV from measured ones on average, and anion vacancies' 0.6 eV; formation energies were 0.5 eV off for Schottky and Frenkel pairs, nearly all in halides, and a like calculation of neutral oxygen vacancies was 0.8 eV off."}}, "run_times": {"this_property": ["Our DFT code, HSE06 single point with band energies (8 atoms, 5×5×5 k-mesh, bands at 1 k-point): 39 s on 16 vCPUs (AMD EPYC).", "Our DFT code, r²SCAN single point with band energies (8 atoms, 147 k-points, bands at 4 k-points): 9 s on 4 vCPUs (AMD EPYC).", "Our DFT code, r²SCAN DFPT permittivity and Born charges with their ground state (8 atoms, 75 k-points): 4.8 min on 4 vCPUs (AMD EPYC).", "Our DFT code, r²SCAN DFPT Γ-point phonons with their ground state (8 atoms, 75 k-points): 15 min on 4 vCPUs (AMD EPYC).", "pydefect, finite-size charge corrections, 10 runs: 2 s each on 4 vCPUs (AMD EPYC), summing to 20 s.", "Its runs, timed or not, include those on the perfect crystal, and any on an element, but not those behind its hull of competing phases."]}}